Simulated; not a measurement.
{"formula": "K3Nb3Si2O13", "space_group": "P-62c", "property": "large polarons", "method": {"name": "r²SCAN, by Fröhlich's model and Feynman's solution of it, from the band masses, the Born charges and the vibrations at Γ", "program": "dft", "known_error": "In our tests on six simple semiconductors and halides, the electrons' coupling lay within 20% of the value that follows from measurements in five (listed by Devreese, arXiv:cond-mat/0004497) and was half of it in CuCl (whose measured phonon we took from memory), and holes, edges of d or f bands and compounds of Pb, Bi or Po weren't tested."}, "notes": ["Masses are in electron masses, at the polar phonons' energy from each band edge, and α is the Fröhlich coupling. The model leaves out short-range forces, which can trap a carrier whatever its α.", "The remaining notes are on the crystal's structure and ground state.", "A real form can lie above another if it is made at high pressure or temperature. DFT can also misrank two forms, as r²SCAN puts rutile above anatase, and hcp Co above bcc.", "The gap in r²SCAN is typically 20 to 30% too narrow, by our tests."], "caution": "Some of these results are doubtful; see the notes after them.", "structure": {"cell": {"a": 9.117, "c": 7.828}, "sites": [["K", "6h", 0.4143, 0.0284, 0.25], ["Nb", "6g", 0.7622, 0, 0], ["Si", "4f", "1/3", "2/3", 0.0427], ["O", "2c", "1/3", "2/3", 0.25], ["O", "6g", 0.1758, 0, 0], ["O", "6h", 0.0148, 0.7544, 0.25], ["O", "12i", 0.1809, 0.6937, 0.5221]], "relaxed_in": "r²SCAN", "starting_structure": "a measured one from the Crystallography Open Database"}, "values": {"electron_frohlich_coupling": null, "electron_polaron_binding_meV": null, "electron_polaron_mass_m_e": null, "hole_frohlich_coupling": null, "hole_polaron_binding_meV": null, "hole_polaron_mass_m_e": null, "mean_longitudinal_polar_phonon_meV": null}, "ground_state": {"method": "r²SCAN", "program": "dft", "energy_above_hull_meV_per_atom": 7, "magnetic_order": "none"}, "notes_on_the_results": {"notes": ["A vibration at Γ is imaginary, at 207i cm⁻¹, so the crystal would distort. That vibration's kinetic energy is 48% Nb and 47% O.", "ε∞ is 4.13. What follows is for the undistorted crystal, and leaves out any vibration that stays imaginary with the long wave's own field. By the others, 1/ε∞ − 1/ε₀, as a mean over directions, is 0.339, which is over 1/ε∞, as it can be only in an unstable crystal. The longitudinal polar modes that screen most lie between 1 and 133 meV. One mean stands for them only roughly. Of all this, only ε∞ counts as a value.", "Electrons, at Γ: the conductivity mass is 1.1, and α uses ⟨√m⟩² = 1.7. Summed over the polar modes, α is 11.87, and with a mean phonon of 28 meV the length √(ħ/2mω) is 8.8 Å. The polaron is bound by 507 meV, and its mass is 6300. With the band's anisotropy, the coupling is taken to add to the polaron's mass as α = 23.78 would in a round band. By direction and band, the masses run from about 0.43 to 5.7 or more, so one mass stands for them only roughly. The polaron's binding and mass are unsure, since so strongly coupled a carrier may well trap itself and hop, which a large polaron's model doesn't describe. None of these numbers for the electrons counts as a value, since the crystal would distort.", "Holes, at Γ: the conductivity mass is 4.8, and α uses ⟨√m⟩² = 6.3, over 2 bands. Summed over the polar modes, α is 21.71, and with a mean phonon of 29 meV the length √(ħ/2mω) is 4.6 Å. The polaron is bound by 1550 meV, and its mass is 810000. With the band's anisotropy, the coupling is taken to add to the polaron's mass as α = 54.19 would in a round band. The bands' mixing, which is left out, would make the polaron heavier. By direction and band, the masses run from about 1.6 to 94 or more, so one mass stands for them only roughly. The polaron's binding and mass are unsure, since so strongly coupled a carrier may well trap itself and hop, which a large polaron's model doesn't describe. None of these numbers for the holes counts as a value, since the crystal would distort.", "The remaining notes are on the crystal's structure and ground state.", "The crystal lies 7 meV per atom above another structure of this formula, one built by analogy with a form of K₃U₃Si₂O₁₃, in space group P31c."]}, "run_times": {"this_property": ["r²SCAN DFPT Γ-point phonons, permittivity and Born charges with their ground state (42 atoms, 36 k-points, further k-points of its own for the field's response): 6.0 min on 16 vCPUs (Intel Xeon).", "r²SCAN single point with band energies (42 atoms, 3×3×3 k-mesh, bands at 42 k-points): 66 s on 16 vCPUs (Intel Xeon).", "Together these used 1.9 vCPU-hours."]}}